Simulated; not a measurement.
{"formula": "PtHg", "space_group": "P4/mmm", "property": "electric field gradients and quadrupole couplings", "method": {"name": "r²SCAN", "program": "dft", "known_error": "These runs use's own PAW data, which differ from the ground state's."}, "notes": ["The gradients are for atoms at rest. Vzz is the tensor's principal value of largest size. A coupling is the size of eQVzz/h, for the isotope's tabulated quadrupole moment Q (Stone, IAEA, INDC(NDS)-0833, 2021).", "Spin–orbit coupling is left out, which can move the gradients at and beside Pt and Hg. In our tests it moved some heavy elements' by next to nothing, and Bi's in Bi₂Se₃ by over half.", "We haven't compared a gradient at Pt and Hg with measurement, so the known error doesn't cover it."], "caution": "Some of these results are doubtful; see the notes after them.", "structure": {"cell": {"a": 3.002, "c": 3.906}, "sites": [["Pt", "1a", 0, 0, 0], ["Hg", "1d", 0.5, 0.5, 0.5]], "relaxed_in": "r²SCAN", "starting_structure": "a measured one from the Crystallography Open Database"}, "values": {"sites": {"Pt": {"Vzz_1e21_V_per_m2": 11.8, "asymmetry": 0.0}, "Hg": {"Vzz_1e21_V_per_m2": -12.3, "asymmetry": 0.0, "Vzz_axis": "along c", "isotope": "201Hg", "quadrupole_coupling_size_MHz": 115, "highest_NQR_line_MHz": 57.5}}}, "ground_state": {"method": "r²SCAN", "program": "dft", "energy_above_hull_meV_per_atom": 84, "magnetic_order": "none"}, "notes_on_the_results": {"notes": ["The gradient at Pt is what is left of large parts that cancel.", "At Pt, a coarser mesh of k-points may change the gradient by up to a quarter, or by 0.04 × 10²¹ V/m² where it is small."]}, "run_times": {"this_property": ["r²SCAN single point with electric field gradients (2 atoms, 27,040 k-points): 51 s on 4 vCPUs (Intel Xeon).", "r²SCAN single point with electric field gradients on a coarser k-mesh as a check (2 atoms, 10,830 k-points): 32 s on 4 vCPUs (Intel Xeon).", "Together these used 5.5 vCPU-minutes."]}}